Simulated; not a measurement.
{"film": "amorphous In–Ga–Zn oxide (In:Ga:Zn = 3:1:1)", "defect": "two H in an oxygen vacancy", "method": "Plane-wave PAW DFT in our DFT code, at the one k-point (¼, ¼, ¼) and at the film's own fixed lattice. r²SCAN found the structures, with the middle of a smooth cutoff at 330 eV in the searches and then at 540 eV. HSE06, DD-PBE0 and HISS are single points at those structures, at 510 eV. DD-PBE0 has 1/ε∞ = 0.26 of exact exchange, by the film's calculated ε∞, and HISS is a double range-separated hybrid. An even number of electrons was relaxed without spin, and then tested for a lower magnetic state in r²SCAN, but in the hybrids only at saddles with a narrow gap. \"HSE06, relaxed\" is no single point, but has each structure converged again in HSE06. At each charge DFT relaxed starting structures about the site, and for a full shell that stayed there a learned potential proposed more. The lowest form at the site was taken, which needn't be the lowest in the cell. Where hops were searched, it then settled, step by step, into any lower minimum that it reaches with its electrons kept, either over less than 0.2 eV or, if that minimum is no hop away, by a way no higher than its lowest hop. Values are for the settled form unless they say otherwise. At charge 0 only forms with both H on metals were searched, and others may lie lower. At +2, which was searched less widely, the pair is H₂, or one H on metal with a hydroxyl near it. A formation energy has the Fermi level at the conduction edge, counts O from ½O₂ and H from ½H₂ at rest, and has Kumagai and Oba's correction for a charge's images. A level (q/q′) is the Fermi level at which those charges tie. Levels are counted from the same method's conduction edge in the perfect cell, with its atoms at rest, so a negative one is in the gap and a positive one in the band. A hop moves an O or H by over 1.5 Å to another site, or changes what an H is bonded to. It keeps any trapped electrons at every minimum and saddle on its way, and in r²SCAN has a barrier back of at least 0.15 eV. Its barrier is r²SCAN's highest saddle over the start, with no zero-point energy or correction for images. Where it has several, those within 0.1 eV of that one were tested too, and some lower ones, as where its prefactor is large. Its rate adds the waiting time over any of them that lengthens the wait by a quarter or more in some method. An untested one may still be the slowest. A rate is along that one way, and counts no time in any minimum but the start. A hop's end may fall further. A single hop may be undone, so these aren't the activation energies of diffusion. Rates are from harmonic transition-state theory with quantum modes and no thermal expansion, times Skodje and Truhlar's tunnelling factor for a parabolic barrier. A prefactor is one saddle's rate divided by exp(−barrier/kT), so it includes the zero-point energy, which the barrier leaves out. Every method's rate has r²SCAN's prefactor, in which any other mode within 15 cm⁻¹ of zero counts as 15. A site that has no such form, as one that traps nothing, has no value. A hop is a site's lowest of its sort in r²SCAN, even where the defect would sooner ionise. A site has no value where none of that sort was converged, and may have none where its search suggests a lower one, so those that have one needn't be typical. Nor has it one in a method in which the hop is shallow, with a filled level at its start or a counted saddle over the conduction edge or within 0.3 eV of it. Two sites of a cell that give the same values, as where they lead to one form, count once. Each quantity is over the sites that have it in all the methods shown, and a method that lacks over a fifth of its sites isn't shown. Sites are grouped by the metals about the vacant site, the hydroxyl's O or the hydride, and for a level about the O that was taken out.", "film's_making": "The film is modelled by 8 cubic, periodic and stoichiometric cells of 168 atoms, with no surface and no hydrogen of their own. A learned potential cooled each from a melt, at 10 K/ps from 1,900 to 700 K, at no pressure. r²SCAN relaxed the cells to zero pressure, though a cube keeps a shear stress of about 1 GPa, and aged them: it put a vacancy (neutral, and +2) or a proton at each O, or a hydride beside each metal atom, relaxed, undid that and relaxed again, and kept any form that was over 0.04 eV lower with no O–O or metal–metal bond. A wider search can still find lower ones. A sputtered or ALD film isn't made so, and its structure may differ.", "known_errors": {"levels": "At 34 sites r²SCAN's search was repeated with twice the effort and another seed. Of their 60 forms, 49 kept their energy within 0.05 eV. Seven came out lower, by up to 0.4 eV (about 30% of r²SCAN's gap), and four higher, by up to 0.75. Forms in five compositions were relaxed again in cells eight times as large, in r²SCAN at the lower cutoff and with no new search. Some bare vacancies then gave their electrons to the band, and fell by 0.4 to 1.5 eV (30% of r²SCAN's gap or more), so the small cell can hold forms that a film wouldn't. They were all three neutral ones whose filled level lay within 0.3 eV of the conduction edge, three of 13 from there to 0.7, and seven of nine at +1 within 0.6, but none of 13 deeper forms. With electrons kept at the defect, 39 levels moved by 0.05 eV (root mean square; 4% of that gap), and 81 formation energies by 0.06, but 20 others, in which more than five atoms move over 0.5 Å, by 0.18 (15%). At the same structures, 16 r²SCAN levels differed in VASP by 0.04 eV, and 40 formation energies by 0.07 (root mean squares; 3 and 5% of the gap). From each method's conduction edge, 29 levels lay on average 0.57 eV higher in r²SCAN than in the RPA with G₀W₀'s edge, and 0.40 higher in HSE06 (19 and 14% of G₀W₀'s gap). DD-PBE0's and HISS's differed from the RPA's by 2 and 5% of it (root mean squares), though their gaps are 17% wider.", "hops": "At 34 sites r²SCAN's search was repeated with twice the effort and another seed. Of their 50 lowest barriers, 37 stayed within 0.05 eV. The rest moved by a median of 24%, and three several-fold, mostly as the defect began in another form. At the full cutoff and with opposite finite differences, 12 hops' r²SCAN prefactors moved by 0.08 of a decade (root mean square; 20%), but the harmonic approximation itself wasn't tested. Converged again in cells eight times as large, in r²SCAN at the lower cutoff, 61 barriers moved by 0.10 eV (root mean square; 12% of their mean), and most where the defect rearranges the film widely. Nine more had saddles whose filled level lay over r²SCAN's conduction edge or within 0.3 eV of it, and at least four of those ionised. Even with their electrons kept at the defect, the nine fell by 25% on average (17% in HSE06 at those structures), and two by over 75%. At the same structures, 31 r²SCAN barriers differed in VASP by 0.05 eV (root mean square; 6%). Against the RPA at the same structures, 36 barriers of defects with H were on average 12% lower in r²SCAN, and 7 to 8% in HSE06 and DD-PBE0, while HISS's scattered by 12%. For 24 of bare vacancies, the root mean square difference was 5% in HSE06 and DD-PBE0, 10% in r²SCAN and 14% in HISS."}, "lab_check": {"levels": "We found no measured thermodynamic level or formation energy of this defect in an amorphous film, so those and their trends with composition are unchecked. HSE06's gap of amorphous InGaZnO₄ is 21% under measured ones, and DD-PBE0's and HISS's are 8 to 9% over.", "hops": "We found no measured barrier or rate that is known to be this defect's, so these values are unchecked. Models of films' anneals and transistors' drift that were built on like calculations have missed their tests against measurements."}, "density_g/cm³": 6.27, "sites": "8 in 8 cells, each chosen at random, apart from its cell's others", "mean_gap_eV": {"r²SCAN": 1.16, "HSE06": 2.22, "DD-PBE0": 3.0, "HISS": 3.12, "HSE06, relaxed": 2.3}, "sites_that_trap_no_further_electrons_in_r²SCAN,_which_alone_searched_them": 0, "other_sites_by_their_stable_charge_at_the_conduction_edge,_before_any_hop": {"r²SCAN": {"+2": 8}, "HSE06": {"+2": 8}, "DD-PBE0": {"+2": 8}, "HISS": {"+2": 8}, "HSE06, relaxed": {"+2": 7}}, "the level (+2/0) from the conduction edge, in eV": {"sites": 7, "mean": {"r²SCAN": 1.0, "HSE06": 0.87, "DD-PBE0": 0.52, "HISS": 0.5, "HSE06, relaxed": 0.83}, "standard_deviation": {"r²SCAN": 0.28, "HSE06": 0.28, "DD-PBE0": 0.28, "HISS": 0.29, "HSE06, relaxed": 0.29}, "least": {"r²SCAN": 0.61, "HSE06": 0.45, "DD-PBE0": 0.1, "HISS": 0.04, "HSE06, relaxed": 0.4}, "most": {"r²SCAN": 1.51, "HSE06": 1.37, "DD-PBE0": 1.03, "HISS": 0.98, "HSE06, relaxed": 1.35}}, "the level (+2/0) from the conduction edge once each charge has made the most downhill of its lowest few hops, if any, in eV": {"sites": 7, "mean": {"r²SCAN": 0.83, "HSE06": 0.69, "DD-PBE0": 0.36, "HISS": 0.4, "HSE06, relaxed": 0.65}, "standard_deviation": {"r²SCAN": 0.32, "HSE06": 0.36, "DD-PBE0": 0.36, "HISS": 0.39, "HSE06, relaxed": 0.36}, "least": {"r²SCAN": 0.51, "HSE06": 0.37, "DD-PBE0": 0.03, "HISS": 0.04, "HSE06, relaxed": 0.34}, "most": {"r²SCAN": 1.41, "HSE06": 1.35, "DD-PBE0": 1.02, "HISS": 1.09, "HSE06, relaxed": 1.34}}, "the formation energy at charge +2, in eV": {"sites": 8, "mean": {"r²SCAN": 1.97, "HSE06": 2.07, "DD-PBE0": 2.75, "HISS": 2.96, "HSE06, relaxed": 2.14}, "standard_deviation": {"r²SCAN": 0.6, "HSE06": 0.63, "DD-PBE0": 0.63, "HISS": 0.73, "HSE06, relaxed": 0.64}, "least": {"r²SCAN": 0.76, "HSE06": 0.88, "DD-PBE0": 1.56, "HISS": 1.78, "HSE06, relaxed": 0.93}, "most": {"r²SCAN": 2.59, "HSE06": 2.77, "DD-PBE0": 3.47, "HISS": 3.8, "HSE06, relaxed": 2.83}}, "the formation energy at charge 0, in eV": {"sites": 7, "mean": {"r²SCAN": 3.95, "HSE06": 3.76, "DD-PBE0": 3.76, "HISS": 3.91, "HSE06, relaxed": 3.76}, "standard_deviation": {"r²SCAN": 0.6, "HSE06": 0.6, "DD-PBE0": 0.6, "HISS": 0.66, "HSE06, relaxed": 0.6}, "least": {"r²SCAN": 3.13, "HSE06": 2.97, "DD-PBE0": 2.97, "HISS": 3.13, "HSE06, relaxed": 2.97}, "most": {"r²SCAN": 4.75, "HSE06": 4.54, "DD-PBE0": 4.55, "HISS": 4.79, "HSE06, relaxed": 4.55}}, "the energy of filling the same site's vacancy from H₂, from charge 0 to 0, for each H and with electrons at the conduction edge, in eV": {"sites": 7, "mean": {"r²SCAN": 0.2, "HSE06": 0.23, "DD-PBE0": 0.21, "HISS": 0.11, "HSE06, relaxed": 0.24}, "standard_deviation": {"r²SCAN": 0.17, "HSE06": 0.19, "DD-PBE0": 0.19, "HISS": 0.24, "HSE06, relaxed": 0.18}, "least": {"r²SCAN": 0.02, "HSE06": 0.03, "DD-PBE0": 0.01, "HISS": -0.14, "HSE06, relaxed": 0.03}, "most": {"r²SCAN": 0.41, "HSE06": 0.48, "DD-PBE0": 0.47, "HISS": 0.41, "HSE06, relaxed": 0.47}}, "the energy of filling the same site's vacancy from H₂, from charge +2 to 0, for each H and with electrons at the conduction edge, in eV": {"sites": 8, "mean": {"r²SCAN": 0.53, "HSE06": 0.39, "DD-PBE0": 0.04, "HISS": -0.04}, "standard_deviation": {"r²SCAN": 0.37, "HSE06": 0.38, "DD-PBE0": 0.38, "HISS": 0.39}, "least": {"r²SCAN": 0.13, "HSE06": 0.03, "DD-PBE0": -0.32, "HISS": -0.32}, "most": {"r²SCAN": 1.33, "HSE06": 1.24, "DD-PBE0": 0.89, "HISS": 0.88}}, "the barrier of the lowest hop found at charge 0 (H moves among the metals), in eV": {"sites": 7, "mean": {"r²SCAN": 0.56, "HSE06": 0.62, "DD-PBE0": 0.62, "HISS": 0.73, "HSE06, relaxed": 0.62}, "standard_deviation": {"r²SCAN": 0.34, "HSE06": 0.32, "DD-PBE0": 0.31, "HISS": 0.28, "HSE06, relaxed": 0.31}, "least": {"r²SCAN": 0.28, "HSE06": 0.33, "DD-PBE0": 0.34, "HISS": 0.48, "HSE06, relaxed": 0.37}, "most": {"r²SCAN": 1.25, "HSE06": 1.29, "DD-PBE0": 1.29, "HISS": 1.31, "HSE06, relaxed": 1.28}}, "log10 of the rate per second of the lowest hop found at charge 0 (H moves among the metals), at 100 °C": {"sites": 7, "mean": {"r²SCAN": 5.9, "HSE06": 5.1, "DD-PBE0": 4.9, "HISS": 3.5, "HSE06, relaxed": 5.0}, "standard_deviation": {"r²SCAN": 4.8, "HSE06": 4.5, "DD-PBE0": 4.5, "HISS": 4.0, "HSE06, relaxed": 4.4}}, "log10 of the rate per second of the lowest hop found at charge 0 (H moves among the metals), at 250 °C": {"sites": 7, "mean": {"r²SCAN": 7.9, "HSE06": 7.3, "DD-PBE0": 7.3, "HISS": 6.2, "HSE06, relaxed": 7.3}, "standard_deviation": {"r²SCAN": 3.4, "HSE06": 3.2, "DD-PBE0": 3.2, "HISS": 2.9, "HSE06, relaxed": 3.2}}, "log10 of the rate per second of the lowest hop found at charge 0 (H moves among the metals), at 400 °C": {"sites": 7, "mean": {"r²SCAN": 9.1, "HSE06": 8.6, "DD-PBE0": 8.5, "HISS": 7.7, "HSE06, relaxed": 8.6}, "standard_deviation": {"r²SCAN": 2.7, "HSE06": 2.5, "DD-PBE0": 2.5, "HISS": 2.2, "HSE06, relaxed": 2.5}}, "the barrier of the lowest hop found at charge 0 (from two H on metals to H₂), in eV": {"sites": 5, "mean": {"HSE06": 1.18, "DD-PBE0": 1.21, "HISS": 1.37, "HSE06, relaxed": 1.18}, "standard_deviation": {"HSE06": 0.22, "DD-PBE0": 0.22, "HISS": 0.26, "HSE06, relaxed": 0.21}, "least": {"HSE06": 0.83, "DD-PBE0": 0.85, "HISS": 0.99, "HSE06, relaxed": 0.84}, "most": {"HSE06": 1.38, "DD-PBE0": 1.42, "HISS": 1.66, "HSE06, relaxed": 1.38}, "note": "In r²SCAN the hop is shallow at 4 of them, where a larger cell would probably lower its barrier."}, "log10 of the rate per second of the lowest hop found at charge 0 (from two H on metals to H₂), at 100 °C": {"sites": 5, "mean": {"HSE06": -1.4, "DD-PBE0": -1.8, "HISS": -4.1, "HSE06, relaxed": -1.5}, "standard_deviation": {"HSE06": 2.7, "DD-PBE0": 2.7, "HISS": 3.3, "HSE06, relaxed": 2.7}}, "log10 of the rate per second of the lowest hop found at charge 0 (from two H on metals to H₂), at 250 °C": {"sites": 5, "mean": {"HSE06": 2.7, "DD-PBE0": 2.5, "HISS": 0.9, "HSE06, relaxed": 2.7}, "standard_deviation": {"HSE06": 1.9, "DD-PBE0": 1.9, "HISS": 2.3, "HSE06, relaxed": 1.9}}, "log10 of the rate per second of the lowest hop found at charge 0 (from two H on metals to H₂), at 400 °C": {"sites": 5, "mean": {"HSE06": 5.1, "DD-PBE0": 4.9, "HISS": 3.6, "HSE06, relaxed": 5.1}, "standard_deviation": {"HSE06": 1.4, "DD-PBE0": 1.5, "HISS": 1.7, "HSE06, relaxed": 1.4}}, "the barrier of the lowest hop found at charge 0 (from two H on metals to one H on metal and a hydroxyl), in eV": {"sites": 5, "mean": {"r²SCAN": 1.23, "HSE06": 1.33, "DD-PBE0": 1.35, "HISS": 1.6, "HSE06, relaxed": 1.33}, "standard_deviation": {"r²SCAN": 0.34, "HSE06": 0.39, "DD-PBE0": 0.39, "HISS": 0.45, "HSE06, relaxed": 0.38}, "least": {"r²SCAN": 0.72, "HSE06": 0.78, "DD-PBE0": 0.79, "HISS": 0.96, "HSE06, relaxed": 0.78}, "most": {"r²SCAN": 1.62, "HSE06": 1.83, "DD-PBE0": 1.86, "HISS": 2.2, "HSE06, relaxed": 1.82}}, "log10 of the rate per second of the lowest hop found at charge 0 (from two H on metals to one H on metal and a hydroxyl), at 100 °C": {"sites": 5, "mean": {"r²SCAN": -1.9, "HSE06": -3.2, "DD-PBE0": -3.5, "HISS": -6.8, "HSE06, relaxed": -3.2}, "standard_deviation": {"r²SCAN": 3.9, "HSE06": 4.5, "DD-PBE0": 4.5, "HISS": 5.3, "HSE06, relaxed": 4.4}}, "log10 of the rate per second of the lowest hop found at charge 0 (from two H on metals to one H on metal and a hydroxyl), at 250 °C": {"sites": 5, "mean": {"r²SCAN": 2.5, "HSE06": 1.6, "DD-PBE0": 1.3, "HISS": -1.0, "HSE06, relaxed": 1.5}, "standard_deviation": {"r²SCAN": 2.7, "HSE06": 3.1, "DD-PBE0": 3.2, "HISS": 3.7, "HSE06, relaxed": 3.1}}, "log10 of the rate per second of the lowest hop found at charge 0 (from two H on metals to one H on metal and a hydroxyl), at 400 °C": {"sites": 5, "mean": {"r²SCAN": 5.0, "HSE06": 4.3, "DD-PBE0": 4.1, "HISS": 2.2, "HSE06, relaxed": 4.2}, "standard_deviation": {"r²SCAN": 2.0, "HSE06": 2.3, "DD-PBE0": 2.4, "HISS": 2.8, "HSE06, relaxed": 2.3}}}